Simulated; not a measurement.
{"formula": "Pt", "space_group": "Fm-3m", "property": "optical response and colour of a metal", "method": {"name": "r²SCAN", "program": "dft", "known_error": "In our tests on 21 metals, its reflectance near 633 nm missed the measured one by 4 percentage points in the median, but by 19 to 28 in copper, TiN and AuAl₂, and in an earlier test by 38 in VN."}, "notes": ["The spectrum is that of independent particles, without local fields or spin–orbit coupling. The free electrons' damping isn't calculated, but taken as 0.1 eV. The transitions between bands are smeared by 0.1 eV, and their lifetimes, which would smooth peaks and dips, are left out.", "A reflectance is a flat surface's at normal incidence, and the colour is that of its mirror reflection in daylight. They and ε are means over polarisations. The film is free-standing and has that mean ε, and the sunlight is AM1.5G. The sphere is far smaller than the wavelength, and a value for a range is a mean over photon energy.", "The lowest plasmon is taken as the first energy at which ε₁ rises through zero with an ε₂ under 2, or under 5 if that zero is sharp."], "caution": "The crystal's structure or ground state is in some doubt; see the notes after the results.", "structure": {"cell": {"a": 3.94}, "sites": [["Pt", "4a", 0, 0, 0]], "relaxed_in": "r²SCAN", "starting_structure": "a calculated one from the Open Quantum Materials Database"}, "values": {"unscreened_plasma_energy_of_free_electrons_eV": 8.86, "lowest_plasmon_eV": null, "interband_onset_eV": null, "reflectance_percent": {"450 nm": 72, "550 nm": 78, "633 nm": 79, "650 nm": 80}, "permittivity_at_633_nm": {"ε1": -26, "ε2": 22}, "interband_ε2": {"0.5 eV": 99, "0.75 eV": 66, "1 eV": 48, "1.25 eV": 38, "1.5 eV": 30, "2 eV": 20, "3 eV": 10, "5 eV": 4.3}, "plasmonic_quality_−ε1/ε2_at_633_nm": 1.2, "colour_CIELAB": {"L*": 91, "a*": 0, "b*": 4, "C*": 4}, "sunlight_absorbed_by_an_opaque_piece_percent": 19, "daylight_through_a_10_nm_film_percent": 17, "absorption_of_a_small_sphere_in_water_um2_per_um3": {"400 to 700 nm": 11, "700 to 1350 nm": 1.8}, "mean_interband_ε2_from_800_to_2500_nm": 53}, "measured": ["Measured: plasma energy 5.15 eV (Drude fit by eye to infrared optical constants).", "Measured: plasma energy 5.1 eV."], "ground_state": {"method": "r²SCAN", "program": "dft", "energy_above_hull_meV_per_atom": 0, "magnetic_order": "none"}, "notes_on_the_results": {"notes": ["The mean ε₁ first rises through zero at 6.19 eV, but with an ε₂ of 3.0 that is too damped to count as a plasmon. With such a loss a zero counts only if its width is under a fifth of its energy, and this one's width is 1.93 eV. The mean ε has no plasmon up to 24 eV.", "The mean ε₂ of the transitions between bands is already over 1 at 0.3 eV, the lowest energy that is looked at, so no onset is given.", "The absorption of a small sphere of it in water has no strong, clear peak between 0.5 and 5 eV, but rises to 118 μm² per μm³ by 5 eV. The sphere's plasmon needs ε₁ near −3.5 and a small ε₂.", "The remaining notes are on the crystal's structure and ground state.", "The crystal's relaxation began in space group R-3m with 1 atom in the primitive cell, and ended within 0.03 Å of the higher symmetry of space group Fm-3m.", "Learned potentials relaxed some other structures of this formula and put them higher, and DFT didn't calculate them, so one may still be lower."]}, "run_times": {"this_property": ["r²SCAN single point with independent-particle optics (1 atom, 16×16×16 k-mesh, 21 bands, k·p interpolation between the k-points): 8 s on 4 vCPUs (AMD EPYC)."]}}